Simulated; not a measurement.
{"formula": "Sc4TiSb5", "space_group": "I4/mmm", "property": "plasma frequency and Fermi velocity", "method": {"name": "r²SCAN", "program": "The DFT code and BoltzTraP2 26.3.1", "known_error": "In our tests on 28 metals, its plasma frequencies missed the measured ones by 13% in the median and were mostly too high, most of all in the magnets Fe and FeSn, at 1.7 and 2.6 times the measured."}, "notes": ["BoltzTraP2 interpolated the bands from 7755 irreducible k-points. The sums over the Fermi surface are at 300 K, without spin–orbit coupling, averaged over magnetic domains. The plasma frequency is Drude's, unscreened. All electrons are taken to have one mean free path λ, which isn't calculated. Correlations that make electrons heavier are left out.", "These are the figures of the magnetic order that is given, and can change much with that order.", "The remaining notes are on the crystal's structure and ground state.", "r²SCAN can give a metal moments that are too large, or that the real one lacks, and can choose the wrong order."], "values": {"plasma_frequency_eV": 2.22, "rms_fermi_velocity_1e5_m_per_s": 3.4, "resistivity_times_mean_free_path_1e-16_ohm_m2": 36.7, "lowest_plasma_frequency_eV": 2.09, "highest_plasma_frequency_eV": 2.29, "resistivity_times_mean_free_path_along_best_axis_1e-16_ohm_m2": 34.5, "resistivity_times_mean_free_path_along_worst_axis_1e-16_ohm_m2": 42.1}, "structure": {"cell": {"a": 4.121, "c": 29.087}, "sites": [["Sc", "4e", 0, 0, 0.1986], ["Sc", "4e", 0, 0, 0.4006], ["Ti", "2a", 0, 0, 0], ["Sb", "2b", 0, 0, 0.5], ["Sb", "4e", 0, 0, 0.0969], ["Sb", "4e", 0, 0, 0.3]], "relaxed_in": "r²SCAN", "starting_structure": "a calculated one from the Alexandria database"}, "ground_state": {"method": "r²SCAN", "program": "dft", "energy_above_hull_meV_per_atom": 48, "magnetic_order": "antiferromagnetic"}, "notes_on_the_results": {"notes": ["The plasma frequency is 2.29 eV in the ab plane and 2.09 along c, with a root mean square of 2.22. On their own k-mesh, these sums have 0.40 states per eV and atom at the Fermi level.", "The resistivity times λ is 34.5 × 10⁻¹⁶ Ω m² in the ab plane and 42.1 along c, with a harmonic mean of 36.7."]}, "run_times": {"this_property": ["r²SCAN single point with band energies, 29 runs (20 atoms, 196 k-points, spin-polarised): from 73 s (bands at 59 k-points) to 4.0 min (bands at 543 k-points) on 16 vCPUs (AMD EPYC), summing to 85 min.", "BoltzTraP2, band interpolation and Boltzmann transport, 5 runs (20 atoms): from 3 s (16 bands, 59 irreducible k-points) to 44 s (20 bands, 2,714 irreducible k-points) on 4 vCPUs (AMD EPYC), summing to 63 s.", "BoltzTraP2, band interpolation and Boltzmann transport (20 atoms, 20 bands, 7,755 irreducible k-points): 2.8 min on 32 vCPUs (AMD EPYC).", "Together these used 24 vCPU-hours."]}}